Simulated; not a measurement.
{"formula": "KH4F5", "space_group": "I4_1/a", "property": "infrared spectrum", "method": {"name": "r²SCAN, from the harmonic vibrations at Γ and the Born charges", "program": "dft", "known_error": "In our tests of r²SCAN on 200 measured infrared and Raman lines of 41 crystals, half of the frequencies were within 1.6% and nine in ten within 7%, soft ones worst, but no intensity was compared with a measurement."}, "notes": ["By symmetry, the optical modes are 6Ag + 8Bg + 8Eg, seen in Raman spectra alone; 7Au + 7Eu, seen in infrared spectra alone; and 6Bu, seen in neither.", "Only a few kinds of bond are examined in naming a mode's motion, so it may also stretch others.", "The lines are at their harmonic, transverse frequencies. Stability away from Γ wasn't calculated. Intensities are areas, averaged over directions and for a mole of the formula as it's written. A relative one has the largest as 100, and is null where symmetry forbids the line. Brackets give the direction of the field that is absorbed. Only the main shares of the kinetic energy are given.", "The remaining notes are on the crystal's structure and ground state.", "The gap of a halide in r²SCAN is typically 25 to 35% too narrow, by our tests."], "caution": "Some of these results are doubtful; see the notes after them.", "structure": {"origin_choice": 2, "cell": {"a": 6.215, "c": 12.791}, "sites": [["K", "4a", 0, 0.25, 0.125], ["H", "16f", 0.1218, 0.0961, 0.6885], ["F", "4b", 0, 0.25, 0.625], ["F", "16f", 0.2045, 0.4927, 0.2714]], "relaxed_in": "r²SCAN", "starting_structure": "a measured one from the Crystallography Open Database"}, "values": {"infrared_active_lines": 14, "strongest_line_cm-1": 3036, "its_intensity_km_per_mol": 6247, "total_intensity_km_per_mol": 10424, "highest_polar_longitudinal_frequency_cm-1": 3160, "lines": [{"frequency_cm-1": 70, "symmetry": "Eg", "relative_intensity": null, "raman_active": true, "kinetic_energy": "F 78%, K 20%", "motion": "shifts HF groups"}, {"frequency_cm-1": 79, "symmetry": "Eu (⊥ c)", "relative_intensity": 0, "raman_active": false, "kinetic_energy": "F 89%", "motion": "shifts HF groups"}, {"frequency_cm-1": 83, "symmetry": "Bg", "relative_intensity": null, "raman_active": true, "kinetic_energy": "F 97%", "motion": "shifts HF groups"}, {"frequency_cm-1": 83, "symmetry": "Ag", "relative_intensity": null, "raman_active": true, "kinetic_energy": "F 98%", "motion": "shifts HF groups"}, {"frequency_cm-1": 88, "symmetry": "Bu", "relative_intensity": null, "raman_active": false, "kinetic_energy": "F 98%", "motion": "shifts HF groups"}, {"frequency_cm-1": 89, "symmetry": "Bg", "relative_intensity": null, "raman_active": true, "kinetic_energy": "F 68%, K 29%"}, {"frequency_cm-1": 89, "symmetry": "Au (∥ c)", "relative_intensity": 0, "raman_active": false, "kinetic_energy": "F 84%", "motion": "shifts HF groups"}, {"frequency_cm-1": 94, "symmetry": "Eg", "relative_intensity": null, "raman_active": true, "kinetic_energy": "F 71%, K 27%", "motion": "shifts HF groups"}, {"frequency_cm-1": 113, "symmetry": "Au (∥ c)", "relative_intensity": 0, "raman_active": false, "kinetic_energy": "F 83%"}, {"frequency_cm-1": 115, "symmetry": "Eu (⊥ c)", "relative_intensity": 0, "raman_active": false, "kinetic_energy": "F 88%", "motion": "shifts HF groups"}, {"frequency_cm-1": 117, "symmetry": "Eg", "relative_intensity": null, "raman_active": true, "kinetic_energy": "F 87%", "motion": "shifts HF groups"}, {"frequency_cm-1": 122, "symmetry": "Ag", "relative_intensity": null, "raman_active": true, "kinetic_energy": "F 98%", "motion": "shifts HF groups"}, {"frequency_cm-1": 137, "symmetry": "Bg", "relative_intensity": null, "raman_active": true, "kinetic_energy": "F 98%", "motion": "shifts HF groups"}, {"frequency_cm-1": 153, "symmetry": "Bg", "relative_intensity": null, "raman_active": true, "kinetic_energy": "K 67%, F 32%"}, {"frequency_cm-1": 160, "symmetry": "Eu (⊥ c)", "relative_intensity": 2, "raman_active": false, "kinetic_energy": "K 51%, F 48%"}, {"frequency_cm-1": 164, "symmetry": "Bu", "relative_intensity": null, "raman_active": false, "kinetic_energy": "F 98%", "motion": "shifts HF groups"}, {"frequency_cm-1": 165, "symmetry": "Eg", "relative_intensity": null, "raman_active": true, "kinetic_energy": "F 57%, K 42%"}, {"frequency_cm-1": 175, "symmetry": "Au (∥ c)", "relative_intensity": 0, "raman_active": false, "kinetic_energy": "F 57%, K 42%", "motion": "shifts HF groups"}, {"frequency_cm-1": 302, "symmetry": "Ag", "relative_intensity": null, "raman_active": true, "kinetic_energy": "F 95%", "motion": "shifts HF groups"}, {"frequency_cm-1": 303, "symmetry": "Bu", "relative_intensity": null, "raman_active": false, "kinetic_energy": "F 95%", "motion": "shifts HF groups"}, {"frequency_cm-1": 340, "symmetry": "Au (∥ c)", "relative_intensity": 0, "raman_active": false, "kinetic_energy": "F 95%"}, {"frequency_cm-1": 346, "symmetry": "Bg", "relative_intensity": null, "raman_active": true, "kinetic_energy": "F 91%"}, {"frequency_cm-1": 353, "symmetry": "Eu (⊥ c)", "relative_intensity": 1, "raman_active": false, "kinetic_energy": "F 93%"}, {"frequency_cm-1": 357, "symmetry": "Eg", "relative_intensity": null, "raman_active": true, "kinetic_energy": "F 94%"}, {"frequency_cm-1": 780, "symmetry": "Bu", "relative_intensity": null, "raman_active": false, "kinetic_energy": "H 98%", "motion": "turns HF groups"}, {"frequency_cm-1": 793, "symmetry": "Eu (⊥ c)", "relative_intensity": 0, "raman_active": false, "kinetic_energy": "H 98%", "motion": "turns HF groups"}, {"frequency_cm-1": 818, "symmetry": "Eg", "relative_intensity": null, "raman_active": true, "kinetic_energy": "H 97%", "motion": "turns HF groups"}, {"frequency_cm-1": 822, "symmetry": "Ag", "relative_intensity": null, "raman_active": true, "kinetic_energy": "H 98%", "motion": "turns HF groups"}, {"frequency_cm-1": 899, "symmetry": "Au (∥ c)", "relative_intensity": 5, "raman_active": false, "kinetic_energy": "H 97%", "motion": "turns HF groups"}, {"frequency_cm-1": 946, "symmetry": "Eu (⊥ c)", "relative_intensity": 12, "raman_active": false, "kinetic_energy": "H 95%", "motion": "turns HF groups"}, {"frequency_cm-1": 948, "symmetry": "Ag", "relative_intensity": null, "raman_active": true, "kinetic_energy": "H 99%", "motion": "turns HF groups"}, {"frequency_cm-1": 965, "symmetry": "Bg", "relative_intensity": null, "raman_active": true, "kinetic_energy": "H 96%", "motion": "turns HF groups"}, {"frequency_cm-1": 965, "symmetry": "Eg", "relative_intensity": null, "raman_active": true, "kinetic_energy": "H 95%", "motion": "turns HF groups"}, {"frequency_cm-1": 970, "symmetry": "Bu", "relative_intensity": null, "raman_active": false, "kinetic_energy": "H 98%", "motion": "turns HF groups"}, {"frequency_cm-1": 979, "symmetry": "Au (∥ c)", "relative_intensity": 3, "raman_active": false, "kinetic_energy": "H 97%", "motion": "turns HF groups"}, {"frequency_cm-1": 1010, "symmetry": "Bg", "relative_intensity": null, "raman_active": true, "kinetic_energy": "H 97%", "motion": "turns HF groups"}, {"frequency_cm-1": 3024, "symmetry": "Au (∥ c)", "relative_intensity": 40, "raman_active": false, "kinetic_energy": "H 94%", "motion": "stretches H–F"}, {"frequency_cm-1": 3033, "symmetry": "Eg", "relative_intensity": null, "raman_active": true, "kinetic_energy": "H 94%", "motion": "stretches H–F"}, {"frequency_cm-1": 3036, "symmetry": "Eu (⊥ c)", "relative_intensity": 100, "raman_active": false, "kinetic_energy": "H 94%", "motion": "stretches H–F"}, {"frequency_cm-1": 3054, "symmetry": "Bg", "relative_intensity": null, "raman_active": true, "kinetic_energy": "H 94%", "motion": "stretches H–F"}, {"frequency_cm-1": 3379, "symmetry": "Ag", "relative_intensity": null, "raman_active": true, "kinetic_energy": "H 95%", "motion": "stretches H–F"}, {"frequency_cm-1": 3403, "symmetry": "Bu", "relative_intensity": null, "raman_active": false, "kinetic_energy": "H 95%", "motion": "stretches H–F"}]}, "ground_state": {"method": "r²SCAN", "program": "dft", "energy_above_hull_meV_per_atom": 0, "magnetic_order": "none"}, "notes_on_the_results": {"notes": ["The Born charges, as means over directions and each element's atoms, are 1.14 for K, 0.75 for H and −0.83 for F. A line's dipole needn't follow from the mean Born charges, since their principal values run from 0.37 to 1.49 for H and from −1.19 to −0.52 for F.", "A proton lies in a short hydrogen bond, which harmonic vibrations describe poorly.", "The remaining notes are on the crystal's structure and ground state.", "Its volume ends 8% smaller than in the measured structure from which it began, which is beyond the usual error."]}, "run_times": {"this_property": ["r²SCAN DFPT Γ-point phonons, permittivity and Born charges with their ground state (20 atoms, 36 k-points, further k-points of its own for the field's response): 20 s on 16 vCPUs (AMD EPYC)."]}}